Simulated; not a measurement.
{"formula": "Mg14NbGa", "space_group": "Amm2", "property": "relaxed structure and formation energy", "method": {"name": "r²SCAN", "program": "dft", "known_error": "On alloys and other crystals with few anions or none in our tests, it missed measured formation enthalpies by 0.05 eV per atom and volumes by 1.5% on average. Its competing phases and elements may have used any of our builds. Put on one zero, their energies agreed within 0.13 meV per atom in nine of ten, but about one magnetic run in fifty ended in another state."}, "notes": ["A learned potential took the relaxation's first steps, and DFT finished it. No distortion of lower symmetry was looked for, except any that an order of spins or orbitals brings, so the crystal may be unstable against one.", "The hull is built from a list of measured and predicted phases of these elements, in the same method. Most of those were relaxed by a learned potential and then loosely by DFT, which in a few left the potential's cell as it was.", "In our tests the cohesive energies of 22 transition metals missed by 0.4 eV per atom on average, and a compound carries its elements' errors in proportion.", "The states at the Fermi level are averaged over about 0.1 eV.", "A label such as Mg1 counts that element's sites, in the structure's order.", "The formation energy is relative to hcp Mg, bcc Nb and α-Ga.", "The relaxed crystal is itself among the listed phases, one from the Materials Project.", "r²SCAN can give a metal moments that are too large, or that the real one lacks, and can choose the wrong order."], "caution": "Some of these results are doubtful; see the notes after them.", "structure": {"cell": {"a": 10.138, "b": 6.161, "c": 10.933}, "sites": [["Mg", "2a", 0, 0, 0.0004], ["Mg", "2a", 0, 0, 0.5], ["Mg", "4c", 0.2546, 0, 0.1626], ["Mg", "4c", 0.2521, 0, 0.6617], ["Mg", "4d", 0, 0.2507, 0.7513], ["Mg", "4e", 0.5, 0.2473, 0.7499], ["Mg", "8f", 0.259, 0.2475, 0.4167], ["Nb", "2b", 0.5, 0, 0.5021], ["Ga", "2b", 0.5, 0, 0.0001]], "relaxed_in": "r²SCAN", "before_relaxation": {"source": "a calculated one from the Alexandria database", "space_group": "Amm2", "cell": {"a": 10.247, "b": 6.161, "c": 10.892}, "sites": [["Mg", "2a", 0, 0, 0], ["Mg", "2a", 0, 0, 0.5], ["Mg", "4c", 0.2521, 0, 0.1647], ["Mg", "4c", 0.2537, 0, 0.6618], ["Mg", "4d", 0, 0.2497, 0.7513], ["Mg", "4e", 0.5, 0.2485, 0.7503], ["Mg", "8f", 0.2591, 0.2465, 0.4183], ["Nb", "2b", 0.5, 0, 0.5024], ["Ga", "2b", 0.5, 0, 0.0015]]}}, "values": {"formation_energy_eV_per_atom": 0.043, "energy_above_hull_meV_per_atom": 100, "cohesive_energy_eV_per_atom": 2.03, "band_gap_eV": 0.0, "states_at_fermi_level_per_eV_per_atom": 0.38, "unenhanced_sommerfeld_coefficient_mJ_per_K2_per_mol_of_atoms": 0.91, "density_g_per_cm3": 2.45, "volume_Å3_per_atom": 21.34, "magnetic_order": "antiferromagnetic", "kind_of_order_is_decided_in_this_method": true, "net_moment_μB_per_formula_unit": 0.0, "dimensions_of_bonding": 3, "is_polar": true, "nearest_neighbours_Å": {"Mg–Nb": 3.03, "Mg–Ga": 3.04, "Mg–Mg": 3.05}, "neighbours": {"Mg1, Mg2 and Mg5": "12 Mg at 3.07 to 3.19 Å [anticuboctahedron]", "Mg3": "1 Ga at 3.06 Å and 11 Mg at 3.08 to 3.17 Å [anticuboctahedron]", "Mg4": "1 Nb at 3.06 Å and 11 Mg at 3.08 to 3.19 Å [anticuboctahedron]", "Mg6": "8 Mg (3 at 3.05, 4 at 3.09 and 1 at 3.11 Å), 2 Nb at 3.11 and 3.17 Å and 2 Ga at 3.13 and 3.14 Å [anticuboctahedron]", "Mg7": "1 Nb at 3.03 Å, 1 Ga at 3.04 Å and 10 Mg at 3.05 to 3.19 Å [anticuboctahedron]", "Nb": "10 Mg at 3.03 to 3.17 Å and 2 Ga at 3.08 Å [anticuboctahedron]", "Ga": "10 Mg at 3.04 to 3.14 Å and 2 Nb at 3.08 Å [anticuboctahedron]"}, "lowest_mixture_of_other_formulas": [{"formula": "Mg", "share_of_atoms": 0.823}, {"formula": "Nb3Ga2", "space_group": "P4/mbm", "share_of_atoms": 0.104, "formation_energy_eV_per_atom": -0.449, "structure_is_from": "the Materials Project"}, {"formula": "Mg5Ga2", "space_group": "Ibam", "share_of_atoms": 0.073, "formation_energy_eV_per_atom": -0.142, "structure_is_from": "the Materials Project"}], "energy_above_that_mixture_meV_per_atom": 100}, "notes_on_the_results": {"notes": ["Learned potentials relaxed some other structures of this formula and put them higher, and DFT didn't calculate them, so one may still be lower. The nearest is in space group P-6m2, and is estimated to lie about 5 meV per atom higher."]}, "run_times": {"relaxation_and_ground_state": ["The learned potential PET-MAD, first guess at the structure, which DFT may not use (16 atoms): 10 s on 4 vCPUs (Intel Xeon).", "r²SCAN single point, 2 runs (16 atoms): 19 s (108 k-points, light settings) and 46 s (32 k-points, spin-polarised) on 4 vCPUs (Intel Xeon).", "r²SCAN single point, 11 runs (spin-polarised): from 22 s (16 atoms, 144 k-points, light settings) to 3.0 min (32 atoms, 396 k-points) on 16 vCPUs (Intel Xeon), summing to 10 min.", "r²SCAN relaxation, 4 runs (spin-polarised): from 50 s (16 atoms, 120 k-points, 5 steps) to 3.5 min (32 atoms, 396 k-points, 5 steps) on 16 vCPUs (Intel Xeon), summing to 8.3 min.", "r²SCAN single point with band energies (32 atoms, 396 k-points, bands at 128 k-points, spin-polarised): 4.0 min on 16 vCPUs (Intel Xeon).", "Together these used 6.1 vCPU-hours."]}}